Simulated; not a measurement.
{"material": "β-Al₀.₂₅Ga₁.₇₅O₃/β-AlGaO₃ on β-AlGaO₃(−201)", "family": "junctions of β-Ga₂O₃'s alloys", "design": {"substrate": "beta-AlGaO3", "face": "-201", "first": "beta-Al0.25Ga1.75O3", "second": "beta-AlGaO3"}, "junction": "β-Al₀.₂₅Ga₁.₇₅O₃/β-AlGaO₃ on β-AlGaO₃(−201)", "structure": "β-gallia", "substrate": "β-AlGaO₃", "face": "(−201)", "method": {"program": "dft", "version": "0.2.0 for most permittivities and relaxations of superlattices", "settings": "PAW at 520 eV. Each layer is relaxed in r²SCAN as a strained bulk crystal. Its band edges are those of a dielectric-dependent hybrid, which is PBE0 with its share of exact exchange set once to the inverse of the layer's electronic permittivity in r²SCAN. r²SCAN adds the shifts from a finer k-mesh and from spin–orbit coupling. The potentials at the atoms of an r²SCAN superlattice line up the two layers, whose middles are held while the interfaces relax, and the barriers are the mean of its two interfaces'."}, "check_against_measurements": {"summary": "The barrier for electrons was compared with 10 measured junctions of β-(Al,Ga)₂O₃ on β-Ga₂O₃ (Bhuiyan et al., 2020, 2021 and 2023; Wakabayashi et al., 2018), each a valence offset from photoemission plus measured gaps, with up to 52% Al, which was rounded to eighths. Its mean error was 0.07 eV in a value and 0.12 eV in a change between two junctions, but nine of the ten come from one laboratory and are uncertain by 0.15 to 0.2 eV, and four are on (100), which isn't offered here since its calculated value depends by up to 0.2 eV on where the alloy's cell is cut. The barrier for holes, on which the type of alignment rests, failed its check, and the face's effect, alloys with In or more Al, other substrates and the gaps are unchecked.", "properties": {"barrier for electrons": {"bar": "met", "least_change_taken_as_resolved": "0.2 eV"}}, "failed": {"barrier for holes": "an error in a change of 0.133 eV, against a bar of 0.06 and 0.125 for predicting no change"}}, "warnings": "An alloy is one small ordered cell, the interfaces are undoped, and the atoms don't vibrate. Whether a layer could be grown, or would relax its strain, separate or take another structure, is untested.", "definitions": "The barrier for electrons is the second layer's conduction edge less the first's, and that for holes is the first's valence edge less the second's. Of the four methods, the last is the result, and the only one that the check against measurements speaks of. The substrate only sets the lattice in the plane. Strain is positive under tension, against a lattice that in an alloy is interpolated linearly between calculated ones.", "barriers_from_the_first_layer_into_the_second_eV": {"r²SCAN": {"electrons": 0.609, "holes": 0.026}, "HSE06": {"electrons": 0.576, "holes": 0.035}, "dielectric-dependent hybrid": {"electrons": 0.676, "holes": 0.201}, "that hybrid with spin–orbit coupling": {"electrons": 0.676, "holes": 0.201}}, "calculated_alignment": "straddling (type I)", "layers": [{"material": "β-Al₀.₂₅Ga₁.₇₅O₃", "is_an_ordered_model_of_an_alloy": true, "strains_along_the_cell_vectors_in_the_plane_percent": [-1.4, -1.62], "principal_strains_in_the_plane_percent": [-1.62, -1.4], "strain_along_the_growth_percent": 1.12, "mean_bonds_A": {"Al–O": 1.929, "Ga–O": 1.981, "Ga–O in tetrahedra": 1.836}, "electronic_permittivity_r2scan": 3.64, "share_of_exact_exchange": 0.274, "orbitals_of_the_edges_r2scan": {"valence": {"O 2p": 0.986, "Ga 3d": 0.007}, "conduction": {"O 2s": 0.317, "O 2p": 0.027, "Al 3s": 0.038, "Ga 4s": 0.6, "Ga 4p": 0.017}}, "gap_eV": {"r²SCAN": 3.315, "HSE06": 4.473, "dielectric-dependent hybrid": 5.458, "that hybrid with spin–orbit coupling": 5.458}, "structure_before_relaxing_A": {"symbols": ["O", "O", "O", "O", "O", "O", "O", "O", "O", "O", "O", "O", "Al", "Ga", "Ga", "Ga", "Ga", "Ga", "Ga", "Ga"], "cell": [[14.462054, 0.0, 0.0], [0.0, 2.974, 0.0], [3.443781, 0.0, 4.714193]], "positions": [[3.249236, 0.0, 1.02298], [10.480263, 1.487, 1.02298], [12.833447, 0.0, 1.037122], [5.60242, 1.487, 1.037122], [8.085781, 0.0, 1.249261], [15.316808, 1.487, 1.249261], [9.820054, 0.0, 3.464932], [2.589027, 1.487, 3.464932], [5.072388, 0.0, 3.67707], [12.303415, 1.487, 3.67707], [14.656599, 0.0, 3.691213], [7.425572, 1.487, 3.691213], [4.937761, 0.0, 0.028285], [12.168788, 1.487, 0.028285], [12.968074, 0.0, 4.685908], [5.737047, 1.487, 4.685908], [14.486325, 0.0, 1.814964], [7.255298, 1.487, 1.814964], [3.41951, 0.0, 2.899229], [10.650537, 1.487, 2.899229]]}, "structure_after_relaxing_A": {"symbols": ["O", "O", "O", "O", "O", "O", "O", "O", "O", "O", "O", "O", "Al", "Ga", "Ga", "Ga", "Ga", "Ga", "Ga", "Ga"], "cell": [[14.462054, 0.0, 0.0], [0.0, 2.974, 0.0], [3.37711, 0.0, 4.723519]], "positions": [[3.28881, 0.0, 0.995449], [10.446986, 1.487, 1.035513], [12.820865, 0.0, 1.056658], [5.562682, 1.487, 0.986998], [8.043434, 0.0, 1.265865], [15.323739, 1.487, 1.241931], [9.722222, -0.0, 3.519414], [2.556039, 1.487, 3.468266], [5.066186, 0.0, 3.640437], [12.235132, 1.487, 3.67119], [14.607373, -0.0, 3.709754], [7.420367, 1.487, 3.721032], [4.945299, -0.0, 0.003105], [12.183218, 1.487, 0.016722], [12.862516, -0.0, 4.725378], [5.686552, 1.487, 4.706644], [14.456704, -0.0, 1.859119], [7.166829, 1.487, 1.86678], [3.417263, 0.0, 2.851262], [10.579429, 1.487, 2.893679]]}}, {"material": "β-AlGaO₃", "is_an_ordered_model_of_an_alloy": true, "strains_along_the_cell_vectors_in_the_plane_percent": [0.0, 0.0], "principal_strains_in_the_plane_percent": [0.0, 0.0], "strain_along_the_growth_percent": -0.14, "mean_bonds_A": {"Al–O": 1.932, "Ga–O in tetrahedra": 1.842}, "electronic_permittivity_r2scan": 3.34, "share_of_exact_exchange": 0.299, "orbitals_of_the_edges_r2scan": {"valence": {"O 2p": 0.981, "Ga 4p": 0.007}, "conduction": {"O 2s": 0.309, "O 2p": 0.058, "Al 3s": 0.198, "Ga 4s": 0.426, "Ga 4p": 0.007}}, "gap_eV": {"r²SCAN": 3.95, "HSE06": 5.083, "dielectric-dependent hybrid": 6.335, "that hybrid with spin–orbit coupling": 6.335}, "structure_before_relaxing_A": {"symbols": ["O", "O", "O", "O", "O", "O", "O", "O", "O", "O", "O", "O", "Al", "Al", "Al", "Al", "Ga", "Ga", "Ga", "Ga"], "cell": [[14.462054, 0.0, 0.0], [0.0, 2.974, 0.0], [3.370981, 0.0, 4.613706]], "positions": [[3.233438, 0.0, 1.001174], [10.464465, 1.487, 1.001174], [12.817431, 0.0, 1.015015], [5.586404, 1.487, 1.015015], [8.066489, 0.0, 1.222632], [15.297516, 1.487, 1.222632], [9.766546, 0.0, 3.391074], [2.535519, 1.487, 3.391074], [5.015604, 0.0, 3.598691], [12.246631, 1.487, 3.598691], [14.599597, 0.0, 3.612532], [7.36857, 1.487, 3.612532], [4.937324, 0.0, 0.027682], [12.168351, 1.487, 0.027682], [12.895711, 0.0, 4.586024], [5.664684, 1.487, 4.586024], [14.458297, 0.0, 1.776277], [7.22727, 1.487, 1.776277], [3.374738, 0.0, 2.837429], [10.605765, 1.487, 2.837429]]}, "structure_after_relaxing_A": {"symbols": ["O", "O", "O", "O", "O", "O", "O", "O", "O", "O", "O", "O", "Al", "Al", "Al", "Al", "Ga", "Ga", "Ga", "Ga"], "cell": [[14.462054, 0.0, 0.0], [0.0, 2.974, 0.0], [3.391193, 0.0, 4.607455]], "positions": [[3.250216, -0.0, 0.974133], [10.481243, 1.487, 0.974133], [12.80004, -0.0, 0.975283], [5.569013, 1.487, 0.975283], [8.118379, -0.0, 1.18213], [15.349406, 1.487, 1.18213], [9.734869, 0.0, 3.425325], [2.503841, 1.487, 3.425325], [5.053207, -0.0, 3.632172], [12.284234, 1.487, 3.632172], [14.603032, -0.0, 3.633322], [7.372004, 1.487, 3.633322], [4.919969, -0.0, 0.009762], [12.150996, 1.487, 0.009762], [12.933278, -0.0, 4.597693], [5.702251, 1.487, 4.597693], [14.450998, -0.0, 1.769082], [7.21997, 1.487, 1.769082], [3.40225, -0.0, 2.838372], [10.633277, 1.487, 2.838372]]}}], "superlattice": {"thicknesses_A": {"β-Al₀.₂₅Ga₁.₇₅O₃": 14.2, "β-AlGaO₃": 13.8}, "atoms_held": [1, 4, 7, 10, 13, 16, 19, 22, 25, 28, 31, 34, 37, 40, 43, 46, 49, 52, 55, 58, 61, 64, 67, 70, 73, 76, 79, 82, 85, 88, 91, 94, 97, 100, 103, 106, 109, 112, 115, 118], "structure_before_relaxing_A": {"symbols": ["O", "O", "O", "O", "O", "O", "O", "O", "O", "O", "O", "O", "O", "O", "O", "O", "O", "O", "O", "O", "O", "O", "O", "O", "O", "O", "O", "O", "O", "O", "O", "O", "O", "O", "O", "O", "Al", "Al", "Al", "Ga", "Ga", "Ga", "Ga", "Ga", "Ga", "Ga", "Ga", "Ga", "Ga", "Ga", "Ga", "Ga", "Ga", "Ga", "Ga", "Ga", "Ga", "Ga", "Ga", "Ga", "O", "O", "O", "O", "O", "O", "O", "O", "O", "O", "O", "O", "O", "O", "O", "O", "O", "O", "O", "O", "O", "O", "O", "O", "O", "O", "O", "O", "O", "O", "O", "O", "O", "O", "O", "O", "Al", "Al", "Al", "Al", "Al", "Al", "Al", "Al", "Al", "Al", "Al", "Al", "Ga", "Ga", "Ga", "Ga", "Ga", "Ga", "Ga", "Ga", "Ga", "Ga", "Ga", "Ga"], "cell": [[14.462054, 0.0, 0.0], [0.0, 2.974, 0.0], [5.842855, 0.0, 27.992922]], "positions": [[3.28881, 0.0, 0.995449], [6.66592, 0.0, 5.718968], [10.04303, 0.0, 10.442487], [10.446986, 1.487, 1.035513], [13.824096, 1.487, 5.759032], [2.739152, 1.487, 10.482551], [12.820865, 0.0, 1.056658], [1.735921, 0.0, 5.780177], [5.113031, 0.0, 10.503696], [5.562682, 1.487, 0.986998], [8.939792, 1.487, 5.710517], [12.316902, 1.487, 10.434036], [8.043434, 0.0, 1.265865], [11.420544, 0.0, 5.989384], [14.797654, 0.0, 10.712903], [0.861685, 1.487, 1.241931], [4.238795, 1.487, 5.96545], [7.615905, 1.487, 10.688969], [9.722222, 0.0, 3.519414], [13.099332, 0.0, 8.242933], [16.476442, 0.0, 12.966452], [2.556039, 1.487, 3.468266], [5.933149, 1.487, 8.191785], [9.310259, 1.487, 12.915304], [5.066186, 0.0, 3.640437], [8.443296, 0.0, 8.363956], [11.820406, 0.0, 13.087475], [12.235132, 1.487, 3.67119], [15.612242, 1.487, 8.394709], [4.527298, 1.487, 13.118228], [14.607373, 0.0, 3.709754], [3.522429, 0.0, 8.433273], [6.899539, 0.0, 13.156792], [7.420367, 1.487, 3.721032], [10.797477, 1.487, 8.444551], [14.174587, 1.487, 13.16807], [4.945299, 0.0, 0.003105], [8.322409, 0.0, 4.726624], [11.699519, 0.0, 9.450143], [12.183218, 1.487, 0.016722], [1.098274, 1.487, 4.740241], [4.475384, 1.487, 9.46376], [12.862516, 0.0, 4.725378], [16.239626, 0.0, 9.448897], [5.154682, 0.0, 14.172416], [5.686552, 1.487, 4.706644], [9.063662, 1.487, 9.430163], [12.440772, 1.487, 14.153682], [14.456704, 0.0, 1.859119], [3.37176, 0.0, 6.582638], [6.74887, 0.0, 11.306157], [7.166829, 1.487, 1.86678], [10.543939, 1.487, 6.590299], [13.921049, 1.487, 11.313818], [3.417263, 0.0, 2.851262], [6.794373, 0.0, 7.574781], [10.171483, 0.0, 12.2983], [10.579429, 1.487, 2.893679], [13.956539, 1.487, 7.617198], [2.871595, 1.487, 12.340717], [13.381546, 0.0, 15.14469], [16.772739, 0.0, 19.752145], [5.701878, 0.0, 24.3596], [6.150519, 1.487, 15.14469], [9.541712, 1.487, 19.752145], [12.932905, 1.487, 24.3596], [8.469316, 0.0, 15.14584], [11.860509, 0.0, 19.753295], [15.251702, 0.0, 24.36075], [15.700343, 1.487, 15.14584], [4.629482, 1.487, 19.753295], [8.020675, 1.487, 24.36075], [3.787655, 0.0, 15.352687], [7.178848, 0.0, 19.960142], [10.570041, 0.0, 24.567597], [11.018682, 1.487, 15.352687], [14.409875, 1.487, 19.960142], [17.801068, 1.487, 24.567597], [5.404145, 0.0, 17.595882], [8.795338, 0.0, 22.203337], [12.186531, 0.0, 26.810792], [12.635171, 1.487, 17.595882], [16.026364, 1.487, 22.203337], [19.417557, 1.487, 26.810792], [15.184537, 0.0, 17.802729], [18.57573, 0.0, 22.410184], [7.504869, 0.0, 27.017639], [7.95351, 1.487, 17.802729], [11.344703, 1.487, 22.410184], [14.735896, 1.487, 27.017639], [10.272308, 0.0, 17.803879], [13.663501, 0.0, 22.411334], [17.054694, 0.0, 27.018789], [17.503334, 1.487, 17.803879], [6.432473, 1.487, 22.411334], [9.823666, 1.487, 27.018789], [15.051299, 0.0, 14.180319], [3.980438, 0.0, 18.787774], [7.371631, 0.0, 23.395229], [7.820272, 1.487, 14.180319], [11.211465, 1.487, 18.787774], [14.602658, 1.487, 23.395229], [8.602554, 0.0, 18.76825], [11.993747, 0.0, 23.375705], [15.38494, 0.0, 27.98316], [15.833581, 1.487, 18.76825], [19.224774, 1.487, 23.375705], [8.153913, 1.487, 27.98316], [10.120274, 0.0, 15.939639], [13.511467, 0.0, 20.547094], [16.90266, 0.0, 25.154549], [17.3513, 1.487, 15.939639], [6.280439, 1.487, 20.547094], [9.671632, 1.487, 25.154549], [13.53358, 0.0, 17.008929], [16.924773, 0.0, 21.616384], [5.853912, 0.0, 26.223839], [6.302553, 1.487, 17.008929], [9.693746, 1.487, 21.616384], [13.084939, 1.487, 26.223839]]}, "structure_after_relaxing_A": {"symbols": ["O", "O", "O", "O", "O", "O", "O", "O", "O", "O", "O", "O", "O", "O", "O", "O", "O", "O", "O", "O", "O", "O", "O", "O", "O", "O", "O", "O", "O", "O", "O", "O", "O", "O", "O", "O", "Al", "Al", "Al", "Ga", "Ga", "Ga", "Ga", "Ga", "Ga", "Ga", "Ga", "Ga", "Ga", "Ga", "Ga", "Ga", "Ga", "Ga", "Ga", "Ga", "Ga", "Ga", "Ga", "Ga", "O", "O", "O", "O", "O", "O", "O", "O", "O", "O", "O", "O", "O", "O", "O", "O", "O", "O", "O", "O", "O", "O", "O", "O", "O", "O", "O", "O", "O", "O", "O", "O", "O", "O", "O", "O", "Al", "Al", "Al", "Al", "Al", "Al", "Al", "Al", "Al", "Al", "Al", "Al", "Ga", "Ga", "Ga", "Ga", "Ga", "Ga", "Ga", "Ga", "Ga", "Ga", "Ga", "Ga"], "cell": [[14.462054, 0.0, 0.0], [0.0, 2.974, 0.0], [5.842855, 0.0, 27.992922]], "positions": [[3.257282, -0.0, 0.993604], [6.66592, 0.0, 5.718968], [10.036579, -0.0, 10.450137], [10.406958, 1.487, 1.036892], [13.824096, 1.487, 5.759032], [2.739988, 1.487, 10.47727], [12.822309, -0.0, 1.084137], [1.735921, 0.0, 5.780177], [5.111108, -0.0, 10.502349], [5.5677, 1.487, 1.011893], [8.939792, 1.487, 5.710517], [12.313714, 1.487, 10.426988], [8.087547, 0.0, 1.239448], [11.420544, 0.0, 5.989384], [14.798758, 0.0, 10.707832], [0.912155, 1.487, 1.22396], [4.238795, 1.487, 5.96545], [7.611915, 1.487, 10.678026], [9.719832, -0.0, 3.521383], [13.099332, 0.0, 8.242933], [16.484394, 0.0, 12.953502], [2.557719, 1.487, 3.47277], [5.933149, 1.487, 8.191785], [9.259327, 1.487, 12.928188], [5.060939, -0.0, 3.643396], [8.443296, 0.0, 8.363956], [11.795698, -0.0, 13.073021], [12.228951, 1.487, 3.674978], [15.612242, 1.487, 8.394709], [4.555158, 1.487, 13.084745], [14.610961, 0.0, 3.698522], [3.522429, 0.0, 8.433273], [6.947812, 0.0, 13.145286], [7.42232, 1.487, 3.710628], [10.797477, 1.487, 8.444551], [14.164871, 1.487, 13.148314], [4.930596, -0.0, 0.037252], [8.322409, 0.0, 4.726624], [11.696117, -0.0, 9.449106], [12.158825, 1.487, 0.051773], [1.098274, 1.487, 4.740241], [4.475473, 1.487, 9.45906], [12.863118, 0.0, 4.71936], [16.239626, 0.0, 9.448897], [5.197275, 0.0, 14.13095], [5.68529, 1.487, 4.700555], [9.063662, 1.487, 9.430163], [12.430944, 1.487, 14.1335], [14.491654, 0.0, 1.838896], [3.37176, 0.0, 6.582638], [6.749698, 0.0, 11.296897], [7.204935, 1.487, 1.848549], [10.543939, 1.487, 6.590299], [13.917588, 1.487, 11.295171], [3.413935, -0.0, 2.852423], [6.794373, 0.0, 7.574781], [10.131543, -0.0, 12.310637], [10.575879, 1.487, 2.895838], [13.956539, 1.487, 7.617198], [2.883858, 1.487, 12.330593], [13.416909, 0.0, 15.147374], [16.772739, 0.0, 19.752145], [5.708062, 0.0, 24.353142], [6.194604, 1.487, 15.14203], [9.541712, 1.487, 19.752145], [12.931826, 1.487, 24.364418], [8.47765, 0.0, 15.110924], [11.860509, 0.0, 19.753295], [15.25284, -0.0, 24.362871], [15.696079, 1.487, 15.12058], [4.629482, 1.487, 19.753295], [8.023185, 1.487, 24.368423], [3.743064, -0.0, 15.378384], [7.178848, 0.0, 19.960142], [10.568066, -0.0, 24.571432], [10.972548, 1.487, 15.370926], [14.409875, 1.487, 19.960142], [17.803991, 1.487, 24.57818], [5.405674, 0.0, 17.592026], [8.795338, 0.0, 22.203337], [12.176124, -0.0, 26.822242], [12.634106, 1.487, 17.591675], [16.026364, 1.487, 22.203337], [19.470359, 1.487, 26.797712], [15.189501, 0.0, 17.801201], [18.57573, 0.0, 22.410184], [7.527766, 0.0, 27.036474], [7.959153, 1.487, 17.798218], [11.344703, 1.487, 22.410184], [14.701794, 1.487, 27.054768], [10.269943, -0.0, 17.813682], [13.663501, 0.0, 22.411334], [17.002679, -0.0, 27.029745], [17.500832, 1.487, 17.814111], [6.432473, 1.487, 22.411334], [9.833477, 1.487, 27.037926], [15.066605, 0.0, 14.146209], [3.980438, 0.0, 18.787774], [7.374632, 0.0, 23.395572], [7.847673, 1.487, 14.143482], [11.211465, 1.487, 18.787774], [14.60296, 1.487, 23.400013], [8.603192, -0.0, 18.773899], [11.993747, 0.0, 23.375705], [15.340328, -0.0, 28.024676], [15.835385, 1.487, 18.774849], [19.224774, 1.487, 23.375705], [8.167389, 1.487, 28.004383], [10.089127, -0.0, 15.958398], [13.511467, 0.0, 20.547094], [16.901183, -0.0, 25.164689], [17.314026, 1.487, 15.957148], [6.280439, 1.487, 20.547094], [9.675267, 1.487, 25.172733], [13.537495, 0.0, 17.008444], [16.924773, 0.0, 21.616384], [5.895624, 0.0, 26.212266], [6.305739, 1.487, 17.005164], [9.693746, 1.487, 21.616384], [13.070346, 1.487, 26.23344]]}}, "run_times": ["r²SCAN relaxation of a strained layer in the DFT code (20 atoms): 49 s on 16 vCPUs (Intel Xeon).", "r²SCAN bands and permittivity of a strained layer in the DFT code (20 atoms): 52 s on 16 vCPUs (AMD EPYC).", "r²SCAN, HSE06, dielectric-dependent hybrid and spin–orbit levels of a strained layer in the DFT code (20 atoms): 69 s on 16 vCPUs (AMD EPYC).", "r²SCAN relaxation of a strained layer in the DFT code (20 atoms): 27 s on 16 vCPUs (Intel Xeon).", "r²SCAN bands and permittivity of a strained layer in the DFT code (20 atoms): 112 s on 16 vCPUs (AMD EPYC).", "r²SCAN, HSE06, dielectric-dependent hybrid and spin–orbit levels of a strained layer in the DFT code (20 atoms): 102 s on 16 vCPUs (AMD EPYC).", "r²SCAN relaxation of the superlattice (120 atoms): 75 s on 16 vCPUs (AMD EPYC)."]}